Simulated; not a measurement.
{"series": "Wet etching by H₃PO₄, with 6 further water molecules: Si–NHSiH₃, with NH₂ or F on the centre", "what_changes": "the number of F groups on the centre", "about": "These values are gathered from the members' own records, and the series may have further members that aren't given here. A pair of members is compared in the methods that have both. The methods disagree on it if two put it in opposite orders, each by more than any stated margin, and it's otherwise too close to tell if one is within that margin. Signs are counted likewise. A percentage is null where the mean size is within the margin. Agreement between methods doesn't show that they're right.", "quantities": [{"quantity": "the free-energy barrier at 25 °C, in kJ/mol, as the largest rise from the separate reactants, their complex or an intermediate", "methods_and_checks": ["Each cluster is a free molecule, whose name gives the bond that breaks after a dash, or as atoms 1 and 2 of its SMILES, and one step's rate isn't a film's etch rate. The functionals' values are def2-TZVPD single points by PySCF 2.15.1, in SMD water unless another continuum is named, on B3LYP-D4's structures, which a learned potential proposed, and with B3LYP-D4's vibrations. Any CCSD(T) is Psi4 1.11's DLPNO, with MP2's correction to the basis limit and ωB97M-V's solvation. The separate reactants are the cluster alone, and the etchant with its waters, each at 1 mol/L but for water, which is pure. Every method's barrier is along the path whose top is the lowest found by ωB97M-V, though it may start from a minimum beside that path, and every method's highest free energy is on that same path, which needn't be the lowest by the other methods. These calculations missed their check against measurements. ωB97M-V's barriers are 13 kJ/mol (17%) off on average for molecules in water, and order 49 of 53 clearly different pairs rightly, but its differences are about as far off as the measured ones are large. Against films' etch rates it's 27 kJ/mol (30%) off for Si, Ge and their compounds, and 44 (54%) too low for metals' oxides. It orders only 24 of 35 clear pairs of films rightly, and wrongly makes nitride faster than silica in dilute HF, and Ge slower than Si in H₂O₂."]}, {"quantity": "the path's highest free energy above the separate reactants at 25 °C, in kJ/mol", "methods_and_checks": ["Each cluster is a free molecule, whose name gives the bond that breaks after a dash, or as atoms 1 and 2 of its SMILES, and one step's rate isn't a film's etch rate. The functionals' values are def2-TZVPD single points by PySCF 2.15.1, in SMD water unless another continuum is named, on B3LYP-D4's structures, which a learned potential proposed, and with B3LYP-D4's vibrations. Any CCSD(T) is Psi4 1.11's DLPNO, with MP2's correction to the basis limit and ωB97M-V's solvation. The separate reactants are the cluster alone, and the etchant with its waters, each at 1 mol/L but for water, which is pure. Every method's barrier is along the path whose top is the lowest found by ωB97M-V, though it may start from a minimum beside that path, and every method's highest free energy is on that same path, which needn't be the lowest by the other methods. These calculations missed their check against measurements. ωB97M-V's barriers are 13 kJ/mol (17%) off on average for molecules in water, and order 49 of 53 clearly different pairs rightly, but its differences are about as far off as the measured ones are large. Against films' etch rates it's 27 kJ/mol (30%) off for Si, Ge and their compounds, and 44 (54%) too low for metals' oxides. It orders only 24 of 35 clear pairs of films rightly, and wrongly makes nitride faster than silica in dilute HF, and Ge slower than Si in H₂O₂."], "members": [{"member": "Si(NH₂)₂F–NHSiH₃", "ωB97M-V": 13.7, "PBE0-D3(BJ)": 15.5, "r²SCAN-D4": 14.2, "LC-ωPBE-D3(BJ)": 10.8, "ωB97M-V in C-PCM": 32.2}, {"member": "SiF₃–NHSiH₃", "ωB97M-V": 34.9, "PBE0-D3(BJ)": 38.5, "r²SCAN-D4": 31.2, "LC-ωPBE-D3(BJ)": 36.1, "ωB97M-V in C-PCM": 52.5}], "agreement": {"margin": 4.0, "all methods": {"on_each_member's_sign": {"agree": 2, "disagree": 0}, "on_each_pair's_order": {"agree": 1, "disagree": 0}}, "PBE0-D3(BJ) against ωB97M-V": {"on_each_member's_sign": {"agree": 2, "disagree": 0}, "on_each_pair's_order": {"agree": 1, "disagree": 0}, "mean_difference": 2.7, "mean_absolute_difference_as_percent_of_the_mean_size": 11.1, "mean_absolute_difference_in_changes_between_members_as_percent_of_their_mean_size": 8.5}, "r²SCAN-D4 against ωB97M-V": {"on_each_member's_sign": {"agree": 2, "disagree": 0}, "on_each_pair's_order": {"agree": 1, "disagree": 0}, "mean_difference": -1.6, "mean_absolute_difference_as_percent_of_the_mean_size": 8.6, "mean_absolute_difference_in_changes_between_members_as_percent_of_their_mean_size": 19.8}, "LC-ωPBE-D3(BJ) against ωB97M-V": {"on_each_member's_sign": {"agree": 2, "disagree": 0}, "on_each_pair's_order": {"agree": 1, "disagree": 0}, "mean_difference": -0.85, "mean_absolute_difference_as_percent_of_the_mean_size": 8.4, "mean_absolute_difference_in_changes_between_members_as_percent_of_their_mean_size": 19.3}, "ωB97M-V in C-PCM against ωB97M-V": {"on_each_member's_sign": {"agree": 2, "disagree": 0}, "on_each_pair's_order": {"agree": 1, "disagree": 0}, "mean_difference": 18.1, "mean_absolute_difference_as_percent_of_the_mean_size": 74.3, "mean_absolute_difference_in_changes_between_members_as_percent_of_their_mean_size": 4.2}}}, {"quantity": "the free energy of the whole reaction with the neutral reagent, between separate molecules with no explicit water at 25 °C, in kJ/mol", "methods_and_checks": ["Each cluster is a free molecule, whose name gives the bond that breaks after a dash, or as atoms 1 and 2 of its SMILES, and one step's rate isn't a film's etch rate. The functionals' values are def2-TZVPD single points by PySCF 2.15.1, in SMD water unless another continuum is named, on B3LYP-D4's structures, which a learned potential proposed, and with B3LYP-D4's vibrations. Any CCSD(T) is Psi4 1.11's DLPNO, with MP2's correction to the basis limit and ωB97M-V's solvation. The separate reactants are the cluster alone, and the etchant with its waters, each at 1 mol/L but for water, which is pure.", "Against eight measured equilibria, ωB97M-V's net reactions are 28 kJ/mol (109%) too favourable for the four in which HF replaces a borate's OH, and 6 (47%) off on average for the rest."], "members": [{"member": "Si(NH₂)₂F–NHSiH₃", "note": "The form of N[Si](N)(F)OP(=O)(O)O that is used has NH₃(Si) and O(P) in place of the named form's NH₂(Si) and OH(P), since none was found that is clearly lower by ωB97M-V.", "ωB97M-V": -40.1, "PBE0-D3(BJ)": -42.3, "r²SCAN-D4": -47.0, "LC-ωPBE-D3(BJ)": -41.7, "CCSD(T)": -40.8, "ωB97M-V in C-PCM": -34.5}, {"member": "SiF₃–NHSiH₃", "ωB97M-V": -6.0, "PBE0-D3(BJ)": -4.5, "r²SCAN-D4": -9.4, "LC-ωPBE-D3(BJ)": -3.5, "CCSD(T)": -8.1, "ωB97M-V in C-PCM": -10.7}], "agreement": {"margin": 4.0, "all methods": {"on_each_member's_sign": {"agree": 1, "disagree": 0, "too_close_to_tell": 1}, "on_each_pair's_order": {"agree": 1, "disagree": 0}}, "PBE0-D3(BJ) against ωB97M-V": {"on_each_member's_sign": {"agree": 2, "disagree": 0}, "on_each_pair's_order": {"agree": 1, "disagree": 0}, "mean_difference": -0.35, "mean_absolute_difference_as_percent_of_the_mean_size": 8.0, "mean_absolute_difference_in_changes_between_members_as_percent_of_their_mean_size": 10.9}, "r²SCAN-D4 against ωB97M-V": {"on_each_member's_sign": {"agree": 2, "disagree": 0}, "on_each_pair's_order": {"agree": 1, "disagree": 0}, "mean_difference": -5.15, "mean_absolute_difference_as_percent_of_the_mean_size": 22.3, "mean_absolute_difference_in_changes_between_members_as_percent_of_their_mean_size": 10.3}, "LC-ωPBE-D3(BJ) against ωB97M-V": {"on_each_member's_sign": {"agree": 1, "disagree": 0, "too_close_to_tell": 1}, "on_each_pair's_order": {"agree": 1, "disagree": 0}, "mean_difference": 0.45, "mean_absolute_difference_as_percent_of_the_mean_size": 8.9, "mean_absolute_difference_in_changes_between_members_as_percent_of_their_mean_size": 12.0}, "CCSD(T) against ωB97M-V": {"on_each_member's_sign": {"agree": 2, "disagree": 0}, "on_each_pair's_order": {"agree": 1, "disagree": 0}, "mean_difference": -1.4, "mean_absolute_difference_as_percent_of_the_mean_size": 6.1, "mean_absolute_difference_in_changes_between_members_as_percent_of_their_mean_size": 4.1}, "ωB97M-V in C-PCM against ωB97M-V": {"on_each_member's_sign": {"agree": 2, "disagree": 0}, "on_each_pair's_order": {"agree": 1, "disagree": 0}, "mean_difference": 0.45, "mean_absolute_difference_as_percent_of_the_mean_size": 22.3, "mean_absolute_difference_in_changes_between_members_as_percent_of_their_mean_size": 30.2}}}]}